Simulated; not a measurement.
{"fragment": "BHOC(CF3)(CHC(CF3)(O))", "formula": "BC5H2O2F6", "face": "Cu(111)", "about": "Part of a network of reactions for the thermal atomic layer deposition of Cu on itself. The slab was cut from the crystal at rev-vdW-DF2's lattice (a = 3.608 Å), and is 6.2 Å thick, with its lowest 50% of atoms held. In rev-vdW-DF2's tests of this slab with Cl, CO and an adatom, a finer k-mesh than the energies' moved an energy of adsorption by up to 0.02 eV (1.4%), a wider cell (where the site was the same) by 0.03 eV (2.2%), and more held layers by 0.04 eV (3.0%), where the percentages are of those energies' mean size.", "method": "Plane-wave PAW DFT. rev-vdW-DF2 made the structures and vibrations, from starts that learned potentials proposed, and r²SCAN+rVV10, optB88-vdW and RPBE are single points on those structures. optB88-vdW is close kin to rev-vdW-DF2, so their agreement shows little, and RPBE has no dispersion, so it binds large fragments too weakly. A star marks what is adsorbed. Each fragment is alone in its cell on a clean face, where a film that grows is crowded and rough. Energies are electronic, with no zero-point energy unless they say so. The slab is Cu100, with its lowest 50 atoms held, in a cell of 1.41 nm² by 25 Å, with a dipole correction. Its k-mesh is 2×2 shifted for structures and 3×3 shifted for energies, which are extrapolated from a Gaussian smearing of 0.2 eV. Each energy had a search for lower electronic states. rev-vdW-DF2's also tested for a magnet, and the other methods have spin only where it found one. Free molecules and solids were relaxed in rev-vdW-DF2 too, in cells and meshes of their own, and each method has one cutoff for them and the slab. Atoms count as bonded within 1.22 times the sum of their covalent radii plus 0.1 Å, and hollows of different stacking aren't told apart. Wavenumbers are with the slab held still, so by the reduced mass the stretch of a bond to one of its atoms is too low, by up to about half where that atom is much the lighter.", "search": "The learned potential PET-MAD relaxed 112 starts, which were made by docking it at random sites. It then tried 96 changes to the lowest. Another learned potential relaxed 144 more starts. DFT relaxed 4 of the proposed structures.", "known_errors": ["Against 9 binding energies of H, O and small molecules on Ru, Rh and Ir, derived from measurements, the mean absolute error was 0.33 eV (29% of the mean size) in rev-vdW-DF2, 0.49 (43%) in r²SCAN+rVV10, 0.33 (29%) in optB88-vdW and 0.29 (25%) in RPBE. In rev-vdW-DF2, all of them were too strong. RPBE's error is mostly that of NH₃ and two alkanes, which it binds too weakly or not at all. In rev-vdW-DF2, 7 differences between them of over 0.2 eV (0.61 on average) were 25% off, and 100% had the right sign. So rev-vdW-DF2 missed our pass mark (0.2 eV and 25%, with differences under 50% off and 85% right in sign). Trends between faces are barely tested. No measured case had a halogen, a precursor or a large ligand, or was on Mo or a compound.", "A random 75 early fragments were searched again, about three times as hard and from another seed. In rev-vdW-DF2 that found a state over 0.1 eV lower (3% of a mean formation energy) in 6 of them, by at most 0.8 eV. The larger ones among them had had about 50 to 65 starts on PET-MAD, where later ones have 112."], "first_starts_that_became_something_else_on_PET-MAD": {"cyclo[BHOC(CF3)CHC(CF3)O]*": 7, "cyclo[BHC(CF3)(CHC(CF3)(O))O]*": 6, "[F][C]([F])[C]1[CH][C]2([C]([F])([F])[F])[O][BH]2[O]1* + F*": 1, "cyclo[BHCH(C(CF3)(O))C(CF3)O]*": 1, "others": 5}, "formation_energy_eV": {"reaction": "BH3(g) + 2 H2O(g) + 5 CH4(g) + 6 HF(g) → BHOC(CF3)(CHC(CF3)(O))* + 15.5 H2(g)", "rev-vdW-DF2": 8.24, "r²SCAN+rVV10": 8.37, "optB88-vdW": 7.96, "RPBE": 12.0, "range": "4.04 eV, 44% of their mean size (0.41 eV without RPBE)", "signs": "agree"}, "in_rev-vdW-DF2": {"bonded": "B to 3 Cu; C to 1 Cu (×2); O to 2 Cu", "bonds_to_the_slab_Å": {"B1–Cu(s)": [2.13, 2.16, 2.21], "C4–Cu(s)": [2.07], "C7–Cu(s)": [2.29], "O8–Cu(s)": [2.08, 2.22]}, "own_bonds_Å": {"B1–H2": 1.23, "B1–O3": 1.36, "O3–C4": 1.43, "C4–C5": 1.46, "C5–C7": 1.4, "C7–O8": 1.32, "C7–C9": 1.53, "C9–F10": 1.35, "C9–F11": 1.36, "C9–F12": 1.35, "C4–C13": 1.52, "C13–F14": 1.36, "C13–F15": 1.36, "C13–F16": 1.36}, "bader_charge_e": -1.01, "bader_charges_e": {"B1": 1.24, "O3": -1.26, "C4": 0.34, "C5": -0.07, "C7": 0.61, "O8": -1.08, "C9": 1.73, "F10": -0.61, "F11": -0.65, "F12": -0.64, "C13": 1.72, "F14": -0.64, "F15": -0.65, "F16": -0.61}, "work_function_eV": {"clean": 5.04, "with_it": 5.35}, "d_band_centre_of_the_bonded_atoms_when_clean_eV": -2.45, "largest_move_of_a_slab_atom_Å": 0.14, "wavenumbers_cm-1": "33 42 49 62 67 80 86 121 132 191 204 209 245 262 292 305 326 346 386 399 423 464 504 542 547 585 607 624 658 711 729 804 829 930 994 1025 1056 1069 1082 1090 1139 1172 1210 1221 1314 1449 2282 3086", "poses_and_their_eV_above_it_on_the_structures_mesh": [["B to 3 Cu; C to 1 Cu (×2); O to 2 Cu", 0.0], ["B to 3 Cu; C to 1 Cu (×2); O to 1 Cu", 0.02], ["B to 3 Cu; C to 1 Cu; O to 3 Cu", 0.14]], "structure_Å": "B1 0.00 0.00 1.62; H2 0.03 1.12 2.14; O3 0.05 -1.04 2.50; C4 0.22 -2.42 2.14; C5 1.59 -2.89 2.32; H6 1.71 -3.89 2.75; C7 2.74 -2.11 2.21; O8 2.79 -0.88 1.72; C9 3.94 -2.53 3.07; F10 3.80 -2.00 4.31; F11 5.12 -2.09 2.59; F12 4.03 -3.88 3.21; C13 -0.76 -3.18 3.02; F14 -2.05 -2.82 2.80; F15 -0.67 -4.53 2.82; F16 -0.52 -2.98 4.34; Cu(s) 1.40 -0.57 0.01; Cu(s) 0.11 1.55 0.12; Cu(s) -1.17 -0.63 -0.05; Cu(s) 0.07 -2.88 0.13; Cu(s) 2.69 -2.99 0.10; Cu(s) 3.99 -0.63 0.04"}, "run_times": ["a search for a fragment's poses with the learned potential PET-MAD (116 atoms): 927 s on 16 vCPUs (Intel Xeon).", "relaxations with a learned potential, and not DFT (116 atoms): 33 s on one shared H100.", "rev-vdW-DF2 relaxation of a slab, 5 runs (100 to 116 atoms): 52 to 973 s each on 16 vCPUs (AMD EPYC, Intel Xeon).", "rev-vdW-DF2 single point on a slab, with a search for lower electronic states, 4 runs (100 to 116 atoms): 39 to 837 s each on 16 vCPUs (AMD EPYC, Intel Xeon).", "r²SCAN+rVV10 single point on a slab, with a search for lower electronic states, 2 runs (100 to 116 atoms): 264 to 531 s each on 16 vCPUs (AMD EPYC, Intel Xeon).", "optB88-vdW single point on a slab, with a search for lower electronic states, 2 runs (100 to 116 atoms): 194 to 274 s each on 16 vCPUs (Intel Xeon).", "RPBE single point on a slab, with a search for lower electronic states, 2 runs (100 to 116 atoms): 116 to 118 s each on 16 vCPUs (Intel Xeon).", "rev-vdW-DF2 force constants of an adsorbate by finite differences in the DFT code, 3 runs (116 atoms): 1,245 to 4,788 s each on 16 vCPUs (AMD EPYC, Intel Xeon)."]}